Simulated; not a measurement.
{"formula": "Mg2Al2Po5", "space_group": "P-3m1", "property": "effective masses", "method": {"name": "r²SCAN+rVV10 without spin–orbit coupling or phonons, as the bare bands' conductivity masses, averaged over each edge's carriers at 300 K", "program": "The DFT code and BoltzTraP2 26.3.1", "known_error": "In our tests on two lead chalcogenides, of whose gaps spin–orbit coupling takes much, masses without it were about four times the measured ones or more."}, "notes": ["A carrier's mass is the harmonic mean over directions.", "The distance to the next band is the least at one k-point, among the states within 0.1 eV of the edge.", "Values are capped at 50 mₑ. A heavier mass is only rough, and the interpolation's noise can make it far too light.", "Coordinates of k are in the reciprocal axes of the conventional cell.", "The remaining notes are on the crystal's structure and ground state.", "Nearly all the compounds of Po from which the hull is built are copies of like elements' compounds, so a missing competing phase is likelier than usual.", "Without spin–orbit coupling, the gap in r²SCAN+rVV10 of a compound of Pb, Bi or Po can be far wider than the real one, as it is in PbTe and Bi₂Te₃.", "With spin–orbit coupling a gap in r²SCAN+rVV10 is usually too narrow, so it needn't be nearer the real one than the gap without."], "caution": "Some of these results are doubtful; see the notes after them.", "structure": {"cell": {"a": 4.353, "c": 17.894}, "sites": [["Mg", "2d", "1/3", "2/3", 0.0998], ["Al", "2d", "1/3", "2/3", 0.6684], ["Po", "1a", 0, 0, 0], ["Po", "2d", "1/3", "2/3", 0.4019], ["Po", "2d", "1/3", "2/3", 0.8146]], "relaxed_in": "r²SCAN+rVV10", "starting_structure": "a calculated one, made by putting other elements into a structure from the Materials Project or the Crystallography Open Database, with its cell estimated from like compounds, by learned potentials and a fit to DFT's volumes"}, "values": {"electron_mass_mₑ": 0.071, "electron_masses_by_direction_mₑ": {"in the ab plane": 0.058, "along c": 0.12}, "electron_density_of_states_mass_mₑ": 0.064, "effective_density_of_conduction_states_at_300_K_per_cm3": 4e+17, "conduction_bottom_at": "Γ", "distance_to_the_next_conduction_band_eV": 0.83, "hole_mass_mₑ": 0.91, "hole_masses_by_direction_mₑ": {"in the ab plane": 0.61, "along c": "over 50"}, "hole_density_of_states_mass_mₑ": 4.1, "effective_density_of_valence_states_at_300_K_per_cm3": 2.1e+20, "valence_top_at": "near k = (0.1, 0, 0.17)", "distance_to_the_next_valence_band_eV": 0.0}, "ground_state": {"method": "r²SCAN+rVV10", "program": "dft", "energy_above_hull_meV_per_atom": 42, "magnetic_order": "none"}, "notes_on_the_results": {"notes": ["Spin–orbit coupling, which is left out, takes much of HSE06's gap, so the real masses may be far from these, and even several times lighter.", "Holes, whose edge lies at a point near k = (0.1, 0, 0.17): 0.61 mₑ in the ab plane and 66 along c, with a harmonic mean of 0.91. Their density-of-states mass, with all bands and valleys, is 4.07 mₑ. At the edge's own wavevector, the next band lies 0.31 eV lower. Among the states within 0.1 eV of the edge, that vertical distance falls to zero.", "With spin–orbit coupling HSE06 leaves little or no gap, so the real crystal may be a semimetal without these band edges."]}, "run_times": {"this_property": ["r²SCAN+rVV10 single point with band energies, 2 runs (9 atoms, 98 k-points): 27 s (bands at 1 k-point) and 31 s (bands at 27 k-points) on 4 vCPUs (Intel Xeon).", "r²SCAN+rVV10 single point with band energies, 5 runs (9 atoms, 98 k-points): from 19 s (bands at 117 k-points) to 45 s (bands at 320 k-points) on 16 vCPUs, summing to 2.5 min.", "BoltzTraP2, band interpolation and Boltzmann transport (9 atoms, 5 bands, 628 irreducible k-points): 17 s on 4 vCPUs (AMD EPYC).", "Together these used 46 vCPU-minutes."]}}